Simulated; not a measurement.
{"formula": "Ca3Pd7Si4", "space_group": "C2/m", "property": "electric field gradients and quadrupole couplings", "method": {"name": "r²SCAN", "program": "our DFT code", "known_error": "In our tests on 74 crystals, 83 quadrupole couplings of various elements lay typically 10% from the measured ones, and within 25% four times in five, though small ones can be far off."}, "notes": ["The gradients are for atoms at rest. Vzz is the tensor's principal value of largest size. A coupling is the size of eQVzz/h, for the isotope's tabulated quadrupole moment Q (Stone, IAEA, INDC(NDS)-0833, 2021). A site's number counts its element's sites in the structure's order."], "caution": "Some of these results are doubtful; see the notes after them.", "values": {"sites": {"Ca1": {"Vzz_1e21_V_per_m2": -2.3, "asymmetry": 0.0, "Vzz_axis": "at 41° to its shortest bond (to Si)", "isotope": "43Ca", "quadrupole_coupling_size_MHz": 2.27, "highest_NQR_line_MHz": 0.486}, "Ca2": {"Vzz_1e21_V_per_m2": 0.88, "asymmetry": 0.38, "Vzz_axis": "towards a neighbouring Pd", "isotope": "43Ca", "quadrupole_coupling_size_MHz": 0.868, "highest_NQR_line_MHz": 0.183}, "Pd1": {"Vzz_1e21_V_per_m2": -8.29, "asymmetry": 0.93, "isotope": "105Pd", "quadrupole_coupling_size_MHz": 132, "highest_NQR_line_MHz": 35.4}, "Pd2": {"Vzz_1e21_V_per_m2": 5.71, "asymmetry": 0.33, "isotope": "105Pd", "quadrupole_coupling_size_MHz": 91.1, "highest_NQR_line_MHz": 26.8}, "Pd3": {"Vzz_1e21_V_per_m2": -3.66, "asymmetry": 0.67, "isotope": "105Pd", "quadrupole_coupling_size_MHz": 58.4, "highest_NQR_line_MHz": 16.3}, "Pd4": {"Vzz_1e21_V_per_m2": -4.59, "asymmetry": 0.25, "isotope": "105Pd", "quadrupole_coupling_size_MHz": 73.2, "highest_NQR_line_MHz": 21.7}, "Si1": {"Vzz_1e21_V_per_m2": 0.94, "asymmetry": 0.05}, "Si2": {"Vzz_1e21_V_per_m2": -1.25, "asymmetry": 0.77}}}, "structure": {"cell": {"a": 15.56, "b": 4.028, "c": 9.395, "beta": 125.49}, "sites": [["Ca", "2a", 0, 0, 0], ["Ca", "4i", 0.3309, 0, 0.3362], ["Pd", "2c", 0, 0, 0.5], ["Pd", "4i", 0.1702, 0, 0.4193], ["Pd", "4i", 0.3038, 0, 0.958], ["Pd", "4i", 0.4944, 0, 0.7307], ["Si", "4i", 0.1124, 0, 0.8322], ["Si", "4i", 0.3343, 0, 0.7245]], "relaxed_in": "r²SCAN", "starting_structure": "a calculated one from the Alexandria database"}, "ground_state": {"method": "r²SCAN", "program": "our DFT code", "energy_above_hull_meV_per_atom": 42, "magnetic_order": "none"}, "notes_on_the_results": {"notes": ["The gradient at Pd1, Pd2, Pd3 and Pd4 is what is left of large parts that cancel. In our repeats of gradients over 0.3 × 10²¹ V/m² that passed our other checks, our DFT code's and VASP's sizes differed by over a quarter at 3 of 36 sites of Pd and 12 of 55 of Pt.", "At Pd1, Pd2, Pd3, Pd4, Si1 and Si2, a coarser mesh of k-points may change the gradient by up to a quarter, or by 0.04 × 10²¹ V/m² where it is small.", "Where the asymmetry is near 1, Vzz's sign and axis say little."]}, "run_times": {"this_property": ["Our DFT code, r²SCAN single point with electric field gradients, 2 runs (14 atoms): 14 s (384 k-points) and 22 s (882 k-points) on 16 vCPUs (AMD EPYC)."]}}